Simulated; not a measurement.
{"series": "Permittivity and gap: perovskite ATiO₃, as a (001) film at −2% biaxial strain", "what_changes": "A", "about": "These values are gathered from the members' own records, and the series may have further members that aren't given here. A pair of members is compared in the methods that have both. The methods disagree on it if two put it in opposite orders, each by more than any stated margin, and it's otherwise too close to tell if one is within that margin. Signs are counted likewise. A percentage is null where the mean size is within the margin. Agreement between methods doesn't show that they're right.", "quantities": [{"quantity": "1000 over the static permittivity normal to the film", "methods_and_checks": [{"for": ["Ba", "Pb"], "about": "DFT in VASP at 0 K, in small ordered cells, from structures that the learned potential PET-MAD proposed. Each functional has its own relaxations. A ferroelectric cell's permittivity is that of one frozen domain. So a dopant or strain that makes it more polar can lower it here, and yet raise it at room temperature, by bringing the Curie point nearer. No such permittivity has a check against measurements. Of the checks against measurements that bear on such cells, r²SCAN+rVV10 passed 2 and missed 3, as the members' records say."}, {"for": ["Ca"], "about": "DFT in VASP at 0 K, in small ordered cells, from structures that the learned potential PET-MAD proposed. Each functional has its own relaxations. A ferroelectric cell's permittivity is that of one frozen domain. So a dopant or strain that makes it more polar can lower it here, and yet raise it at room temperature, by bringing the Curie point nearer. No such permittivity has a check against measurements. Of the checks against measurements that bear on such cells, r²SCAN+rVV10 passed 2 and missed 3, as the members' records say. Undoped CaTiO₃'s permittivity in r²SCAN+rVV10 is about 290 to 590 along its axes, against a measured 170 at room temperature (quoted by Železný and others)."}, {"for": ["Sr"], "about": "DFT in VASP at 0 K, in small ordered cells, from structures that the learned potential PET-MAD proposed. Each functional has its own relaxations. A ferroelectric cell's permittivity is that of one frozen domain. So a dopant or strain that makes it more polar can lower it here, and yet raise it at room temperature, by bringing the Curie point nearer. No such permittivity has a check against measurements. Of the checks against measurements that bear on such cells, r²SCAN+rVV10 passed 2 and missed 3, as the members' records say. Undoped SrTiO₃ is slightly ferroelectric here in r²SCAN+rVV10 and PBEsol, but not in the LDA, so a change that undoes this can raise its permittivity. The real crystal isn't polar even when cold, because of its ions' quantum motion, which is left out here."}], "members": [{"member": "Ba", "note": "By formal charges, its ions' shifts give a polarisation in µC/cm² of 25.6 in r²SCAN+rVV10, 25.7 in PBEsol and 22.7 in the LDA. Its own record lists a doubt.", "r²SCAN+rVV10": 47.3, "PBEsol": 42.6, "LDA": 37.2}, {"member": "Ca", "note": "By formal charges, its ions' shifts give a polarisation in µC/cm² of 13.7 in r²SCAN+rVV10, 15.6 in PBEsol and 9.4 in the LDA. Its own record lists a doubt.", "r²SCAN+rVV10": 13.6, "PBEsol": 17.1, "LDA": 7.1}, {"member": "Pb", "note": "By formal charges, its ions' shifts give a polarisation in µC/cm² of 55.8 in r²SCAN+rVV10, 54.2 in PBEsol and 53.9 in the LDA. Its own record lists a doubt.", "r²SCAN+rVV10": 37.9, "PBEsol": 35.5, "LDA": 33.2}, {"member": "Sr", "note": "By formal charges, its ions' shifts give a polarisation in µC/cm² of 15.7 in r²SCAN+rVV10, 16.3 in PBEsol and 11.5 in the LDA. Its own record lists a doubt.", "r²SCAN+rVV10": 17.6, "PBEsol": 18.5, "LDA": 10.8}], "agreement": {"margin": 0.5, "all methods": {"on_each_member's_sign": {"agree": 4, "disagree": 0}, "on_each_pair's_order": {"agree": 6, "disagree": 0}}, "PBEsol against r²SCAN+rVV10": {"on_each_member's_sign": {"agree": 4, "disagree": 0}, "on_each_pair's_order": {"agree": 6, "disagree": 0}, "mean_difference": -0.675, "mean_absolute_difference_as_percent_of_the_mean_size": 9.9, "mean_absolute_difference_in_changes_between_members_as_percent_of_their_mean_size": 23.0}, "LDA against r²SCAN+rVV10": {"on_each_member's_sign": {"agree": 4, "disagree": 0}, "on_each_pair's_order": {"agree": 6, "disagree": 0}, "mean_difference": -7.02, "mean_absolute_difference_as_percent_of_the_mean_size": 24.1, "mean_absolute_difference_in_changes_between_members_as_percent_of_their_mean_size": 13.6}}}, {"quantity": "1000 over the mean static permittivity", "methods_and_checks": [{"for": ["Ba", "Pb"], "about": "DFT in VASP at 0 K, in small ordered cells, from structures that the learned potential PET-MAD proposed. Each functional has its own relaxations. A ferroelectric cell's permittivity is that of one frozen domain. So a dopant or strain that makes it more polar can lower it here, and yet raise it at room temperature, by bringing the Curie point nearer. No such permittivity has a check against measurements. Of the checks against measurements that bear on such cells, r²SCAN+rVV10 passed 2 and missed 3, as the members' records say."}, {"for": ["Ca"], "about": "DFT in VASP at 0 K, in small ordered cells, from structures that the learned potential PET-MAD proposed. Each functional has its own relaxations. A ferroelectric cell's permittivity is that of one frozen domain. So a dopant or strain that makes it more polar can lower it here, and yet raise it at room temperature, by bringing the Curie point nearer. No such permittivity has a check against measurements. Of the checks against measurements that bear on such cells, r²SCAN+rVV10 passed 2 and missed 3, as the members' records say. Undoped CaTiO₃'s permittivity in r²SCAN+rVV10 is about 290 to 590 along its axes, against a measured 170 at room temperature (quoted by Železný and others)."}, {"for": ["Sr"], "about": "DFT in VASP at 0 K, in small ordered cells, from structures that the learned potential PET-MAD proposed. Each functional has its own relaxations. A ferroelectric cell's permittivity is that of one frozen domain. So a dopant or strain that makes it more polar can lower it here, and yet raise it at room temperature, by bringing the Curie point nearer. No such permittivity has a check against measurements. Of the checks against measurements that bear on such cells, r²SCAN+rVV10 passed 2 and missed 3, as the members' records say. Undoped SrTiO₃ is slightly ferroelectric here in r²SCAN+rVV10 and PBEsol, but not in the LDA, so a change that undoes this can raise its permittivity. The real crystal isn't polar even when cold, because of its ions' quantum motion, which is left out here."}], "members": [{"member": "Ba", "note": "By formal charges, its ions' shifts give a polarisation in µC/cm² of 25.6 in r²SCAN+rVV10, 25.7 in PBEsol and 22.7 in the LDA. Its own record lists a doubt.", "r²SCAN+rVV10": 4.7, "PBEsol": 5.9, "LDA": 11.3}, {"member": "Ca", "note": "By formal charges, its ions' shifts give a polarisation in µC/cm² of 13.7 in r²SCAN+rVV10, 15.6 in PBEsol and 9.4 in the LDA. Its own record lists a doubt.", "r²SCAN+rVV10": 13.7, "PBEsol": 14.1, "LDA": 11.0}, {"member": "Pb", "note": "By formal charges, its ions' shifts give a polarisation in µC/cm² of 55.8 in r²SCAN+rVV10, 54.2 in PBEsol and 53.9 in the LDA. Its own record lists a doubt.", "r²SCAN+rVV10": 9.8, "PBEsol": 7.7, "LDA": 10.0}, {"member": "Sr", "note": "By formal charges, its ions' shifts give a polarisation in µC/cm² of 15.7 in r²SCAN+rVV10, 16.3 in PBEsol and 11.5 in the LDA. Its own record lists a doubt.", "r²SCAN+rVV10": 11.3, "PBEsol": 9.7, "LDA": 10.5}], "agreement": {"margin": 0.4, "all methods": {"on_each_member's_sign": {"agree": 4, "disagree": 0}, "on_each_pair's_order": {"agree": 3, "disagree": 2, "too_close_to_tell": 1}}, "PBEsol against r²SCAN+rVV10": {"on_each_member's_sign": {"agree": 4, "disagree": 0}, "on_each_pair's_order": {"agree": 6, "disagree": 0}, "mean_difference": -0.525, "mean_absolute_difference_as_percent_of_the_mean_size": 13.4, "mean_absolute_difference_in_changes_between_members_as_percent_of_their_mean_size": 41.8}, "LDA against r²SCAN+rVV10": {"on_each_member's_sign": {"agree": 4, "disagree": 0}, "on_each_pair's_order": {"agree": 3, "disagree": 2, "too_close_to_tell": 1}, "mean_difference": 0.825, "mean_absolute_difference_as_percent_of_the_mean_size": 26.1, "mean_absolute_difference_in_changes_between_members_as_percent_of_their_mean_size": 101.4}}}, {"quantity": "the permittivity between fields of ±1 MV/cm normal to the film", "methods_and_checks": ["DFT in VASP at 0 K, in small ordered cells, from structures that the learned potential PET-MAD proposed. Each functional has its own relaxations. Of the checks against measurements that bear on such cells, r²SCAN+rVV10 passed none and missed 1, as the members' records say."], "members": [{"member": "Ba", "note": "Its own record lists a doubt.", "r²SCAN+rVV10": 21.2, "PBEsol": 23.5, "LDA": 26.9}, {"member": "Ca", "note": "The field switches it in r²SCAN+rVV10 and the LDA. Its own record lists a doubt.", "r²SCAN+rVV10": 296.0, "PBEsol": 68.1, "LDA": 253.0}, {"member": "Pb", "note": "Its own record lists a doubt.", "r²SCAN+rVV10": 26.3, "PBEsol": 28.1, "LDA": 30.1}, {"member": "Sr", "note": "The field switches it in the LDA. Its own record lists a doubt.", "r²SCAN+rVV10": 63.7, "PBEsol": 58.7, "LDA": 271.0}], "agreement": {"margin": 2.0, "all methods": {"on_each_member's_sign": {"agree": 4, "disagree": 0}, "on_each_pair's_order": {"agree": 5, "disagree": 1}}, "PBEsol against r²SCAN+rVV10": {"on_each_member's_sign": {"agree": 4, "disagree": 0}, "on_each_pair's_order": {"agree": 6, "disagree": 0}, "mean_difference": -57.2, "mean_absolute_difference_as_percent_of_the_mean_size": 58.2, "mean_absolute_difference_in_changes_between_members_as_percent_of_their_mean_size": 80.9}, "LDA against r²SCAN+rVV10": {"on_each_member's_sign": {"agree": 4, "disagree": 0}, "on_each_pair's_order": {"agree": 5, "disagree": 1}, "mean_difference": 43.5, "mean_absolute_difference_as_percent_of_the_mean_size": 63.8, "mean_absolute_difference_in_changes_between_members_as_percent_of_their_mean_size": 87.4}}}, {"quantity": "the gap, in eV", "methods_and_checks": ["DFT in VASP at 0 K, in small ordered cells, from structures that the learned potential PET-MAD proposed. Each functional has its own relaxations, but for the hybrids and any G₀W₀, which are on the r²SCAN+rVV10 structures. Of the checks against measurements that bear on such cells, HSE06 passed 1 and missed none, as the members' records say."], "members": [{"member": "Ba", "note": "Its own record lists a doubt.", "r²SCAN+rVV10": 2.25, "PBEsol": 1.86, "LDA": 1.86, "HSE06": 3.37, "dielectric-dependent hybrid": 3.35}, {"member": "Ca", "note": "Its own record lists a doubt.", "r²SCAN+rVV10": 3.04, "PBEsol": 2.64, "LDA": 2.53, "HSE06": 4.19, "dielectric-dependent hybrid": 4.13}, {"member": "Pb", "note": "Its own record lists a doubt.", "r²SCAN+rVV10": 2.05, "PBEsol": 1.69, "LDA": 1.53, "HSE06": 2.95, "dielectric-dependent hybrid": 2.8}, {"member": "Sr", "note": "Its own record lists a doubt.", "r²SCAN+rVV10": 2.56, "PBEsol": 2.18, "LDA": 2.22, "HSE06": 3.7, "dielectric-dependent hybrid": 3.66}], "agreement": {"margin": 0.02, "all methods": {"on_each_member's_sign": {"agree": 4, "disagree": 0}, "on_each_pair's_order": {"agree": 6, "disagree": 0}}, "PBEsol against r²SCAN+rVV10": {"on_each_member's_sign": {"agree": 4, "disagree": 0}, "on_each_pair's_order": {"agree": 6, "disagree": 0}, "mean_difference": -0.382, "mean_absolute_difference_as_percent_of_the_mean_size": 15.5, "mean_absolute_difference_in_changes_between_members_as_percent_of_their_mean_size": 4.0}, "LDA against r²SCAN+rVV10": {"on_each_member's_sign": {"agree": 4, "disagree": 0}, "on_each_pair's_order": {"agree": 6, "disagree": 0}, "mean_difference": -0.44, "mean_absolute_difference_as_percent_of_the_mean_size": 17.8, "mean_absolute_difference_in_changes_between_members_as_percent_of_their_mean_size": 20.1}, "HSE06 against r²SCAN+rVV10": {"on_each_member's_sign": {"agree": 4, "disagree": 0}, "on_each_pair's_order": {"agree": 6, "disagree": 0}, "mean_difference": 1.08, "mean_absolute_difference_as_percent_of_the_mean_size": 43.5, "mean_absolute_difference_in_changes_between_members_as_percent_of_their_mean_size": 23.5}, "dielectric-dependent hybrid against r²SCAN+rVV10": {"on_each_member's_sign": {"agree": 4, "disagree": 0}, "on_each_pair's_order": {"agree": 6, "disagree": 0}, "mean_difference": 1.01, "mean_absolute_difference_as_percent_of_the_mean_size": 40.8, "mean_absolute_difference_in_changes_between_members_as_percent_of_their_mean_size": 32.3}}}]}